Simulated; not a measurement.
{"formula": "Rb2PbNp2Se6", "space_group": "C2/m", "property": "orbital make-up of the electronic states", "method": {"name": "r²SCAN+rVV10, with Löwdin's projections of the states", "program": "our DFT code", "known_error": "In our tests on 61 crystals, our DFT code and VASP agreed within 0.05 eV on a centre and 1 point on a share nine times in ten, but another choice of orbitals often changes a share by 10 to 60% of itself, and typically moves a centre by 0.1 eV, or by 0.3 for an early metal's d and 0.7 for a metal's p."}, "notes": ["Our DFT code projects the states on free atoms' orbitals, made orthogonal by Löwdin's method, and our own script averages over energy, so counts and shares are approximate.", "A shell's centre is the mean energy of the middle 80% of its filled states, over all its element's atoms, and its marks are the means around their 10% and 90% points. Its count includes its share of the bonds, so a formally empty shell has one too.", "Energies are from the valence-band top, and states are counted down to −12 eV, or −17 for Rb 4p, Pb 6s, Pb 6p, Np 6d and Se 4p. A shell may have gaps between its marks, so its centre is a mean and needn't be a level. Weight in a distant band can pull a mark far out, and the centre too.", "In reality the 5f states of Np are much changed by spin–orbit coupling and by correlation, which are left out, so their figures are only a rough guide.", "The shares of the highest filled and the lowest empty state are means over any states that are degenerate with them. Those within 0.3 eV can differ, since a flatter band nearby can outweigh that state.", "The rest of the states lies in shells that aren't named, such as most elements' outer s, or in no orbital, as between the atoms. Most metals' empty p shells aren't projected on, so their neighbours' counts and shares take in part of that weight.", "The d shell of Np is wide enough to take in part of the neighbours' states, so its weight in the filled states can be too high.", "These states are calculated without spin–orbit coupling, which would split Pb 6p, Rb 4p and Se 4p.", "The remaining notes are on the crystal's structure and ground state.", "A partly filled 5f shell has several states in r²SCAN, and a calculation can end in one that is up to 0.1 eV per atom above the lowest, with another gap and another ranking of the magnetic orders.", "The ground state's moments on neptunium are the spins alone, without the orbital moments that spin–orbit coupling brings. The real moments on neptunium, and their order, may be quite different, or they may vanish.", "r²SCAN puts the filled 5f levels of neptunium too high and the empty ones too low, so the real gap may be much wider than r²SCAN's.", "r²SCAN+rVV10 can choose the wrong magnetic order, or give one to a crystal that really has none."], "caution": "The crystal's structure or ground state is in some doubt; see the notes after the results.", "structure": {"cell": {"a": 7.333, "b": 12.798, "c": 8.271, "beta": 105.87}, "sites": [["Rb", "4g", 0, 0.1573, 0], ["Pb", "2c", 0, 0, 0.5], ["Np", "4h", 0, 0.3341, 0.5], ["Se", "4i", 0.2986, 0, 0.3012], ["Se", "8j", 0.2383, 0.1794, 0.6962]], "relaxed_in": "r²SCAN+rVV10", "starting_structure": "a calculated one from the Alexandria database"}, "values": {"filled_shells": {"Rb 4p": {"electrons_per_atom": 6.0, "centre_eV": -10.67, "lower_mark_eV": -11.0, "upper_mark_eV": -10.5}, "Pb 6s": {"electrons_per_atom": 2.0, "centre_eV": -6.58, "lower_mark_eV": -8.5, "upper_mark_eV": -0.6}, "Pb 6p": {"electrons_per_atom": 1.6, "centre_eV": null, "lower_mark_eV": null, "upper_mark_eV": -1.4}, "Np 6d": {"electrons_per_atom": 2.3, "centre_eV": null, "lower_mark_eV": null, "upper_mark_eV": -1.2}, "Np 5f": {"electrons_per_atom": 3.9, "centre_eV": -0.83, "lower_mark_eV": -1.7, "upper_mark_eV": -0.3}, "Se 4p": {"electrons_per_atom": 4.6, "centre_eV": -1.75, "lower_mark_eV": -3.0, "upper_mark_eV": -0.7}}, "shares_within_0.3_eV_of_the_valence_band_top_percent": {"Se 4p": 48, "Np 5f": 37, "Pb 6s": 7, "Np 6d": 5, "Pb 6p": 1, "the rest": 2}, "shares_within_0.3_eV_of_the_conduction_band_bottom_percent": {"Np 5f": 84, "Se 4p": 10, "Np 6d": 3, "Pb 6p": 1, "the rest": 2}, "shares_of_the_highest_filled_state_percent": {"Se 4p": 52, "Np 5f": 31, "Pb 6s": 8, "Np 6d": 6, "the rest": 3}, "shares_of_the_lowest_empty_state_percent": {"Np 5f": 89, "Se 4p": 5, "Np 6d": 3, "Pb 6p": 2, "the rest": 2}}, "ground_state": {"method": "r²SCAN+rVV10", "program": "our DFT code", "energy_above_hull_meV_per_atom": 0, "magnetic_order": "antiferromagnetic"}, "notes_on_the_results": {"notes": ["Part of Pb 6p lies far down, among the s bands, which pull its lower mark down to −10.7 eV, and can pull its centre too, which comes out at −3.19 eV, so neither is given as a value.", "Part of Np 6d lies far down, among the s bands, which pull its lower mark down to −12.0 eV, and can pull its centre too, which comes out at −3.53 eV, so neither is given as a value.", "The highest energy at which Rb 4p holds most of the states is −10.43 eV, and the next band begins 3.00 eV above that.", "The remaining notes are on the crystal's structure and ground state.", "The ground state's band edges weren't searched for again with spin–orbit coupling, so its gap with that may be too wide."]}, "run_times": {"this_property": ["Our DFT code, r²SCAN+rVV10 single point with density of states (22 atoms, 36 k-points, 280-point k-mesh for the density of states, spin-polarised): 7.0 min on 16 vCPUs (Intel Xeon)."]}}